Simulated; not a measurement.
{"formula": "U2Fe3Ge", "space_group": "P6_3/mmc", "property": "surface energy and work function", "of": {"face": "(1 0 -1 1)", "terminations": ["half a plane of U, with UFe at 0.63 Å beneath it as cut", "half a plane of U, with 2 Fe at 0.68 Å beneath it as cut"]}, "method": {"name": "r²SCAN on a slab", "program": "dft", "known_error": "In our r²SCAN tests on four faces of Fe and Ni, work functions were 0.25 to 1.0 eV too low, and Fe's mean surface energy matched measurement; other magnets' are untested."}, "notes": ["The slab was started in the crystal's magnetic order, and no other was tried at the face.", "Its f electrons can settle in other orbitals than the crystal's, which isn't checked directly. In our tests that moved a metal's surface energy by about 0.1 J/m², and made an oxide's far too high.", "The surface stress is rough: in our test on one face of a metal, it went from 0.8 to 1.9 N/m with the mesh and the thickness.", "The moments are sizes, for each element's outermost atoms, however deep those lie. Each is within a sphere whose radius is about 0.4 of its atom's shortest bond, so a change in that bond at the face changes the value by that alone.", "The cut leaves half of one plane on each side, and a face that ends in a whole plane can have very different values.", "The slab's two sides differ, so its energy and stress are their means, and any pair of numbers is in the order of the terminations.", "The slab is bare and stoichiometric. A learned potential (PET-OMat) chose its cut and starting positions, from which r²SCAN relaxed it, with its middle held. A reconstruction may have been missed, and no other thickness was tried.", "The values leave out spin–orbit coupling.", "The remaining notes are on the crystal's structure and ground state.", "r²SCAN puts the magnetic metals Cr, Fe and Co too low in energy beside many of their compounds, so one that has been made can seem unstable, most of all where that element is among its competing phases.", "A partly filled 5f shell has several states in r²SCAN, and a calculation can end in one that is up to 0.1 eV per atom above the lowest, with another gap and another ranking of the magnetic orders. In our tests, r²SCAN's volumes for metals with moments on uranium ran from 4% too small to 7% too large.", "DFT can miss strong correlation in the 5f bands of uranium, so the real states at the Fermi level may be quite different.", "r²SCAN can give a metal moments that are too large, or that the real one lacks, and can choose the wrong order."], "caution": "The crystal's structure or ground state is in some doubt; see the notes after the results.", "structure": {"cell": {"a": 5.193, "c": 8.04}, "sites": [["U", "4f", "1/3", "2/3", 0.0836], ["Fe", "6h", 0.8282, 0.6564, 0.25], ["Ge", "2a", 0, 0, 0]], "relaxed_in": "r²SCAN", "starting_structure": "a calculated one from the Materials Project", "slab": {"atoms": 72, "thickness_A": 11.8, "surface_cell": {"a": 9.57, "b": 10.39, "gamma": 105.7}}}, "values": {"mean_surface_energy_J_per_m2": 1.8, "work_function_eV": [3.37, 3.77], "mean_tensile_surface_stress_averaged_over_directions_N_per_m": 0.9, "outer_atoms_move_out_from_slab_middle_A": [{"U": -0.04}, {"U": -0.17}], "moment_within_spheres_of_topmost_atoms_μB": [{"U": 2.54, "Fe": 2.7}, {"U": 2.64, "Fe": {"least": 1.21, "greatest": 2.62}}], "their_moment_within_spheres_in_the_crystal_μB": [{"U": 1.77, "Fe": 2.33}, {"U": 1.77, "Fe": 2.33}]}, "ground_state": {"method": "r²SCAN", "program": "dft", "energy_above_hull_meV_per_atom": 11, "magnetic_order": "ferrimagnetic"}, "notes_on_the_results": {"notes": ["Relaxing forms new U–Fe bonds of 2.08 Å in place of severed ones.", "The cut breaks 28.2 U–Fe (2.92 to 3.05 Å), 11.5 U–Ge (3.07 Å), 8.4 Fe–Fe (2.52 to 2.68 Å), 6.3 Fe–Ge (2.54 Å) and 6.3 U–U (2.68 to 3.29 Å) bonds per nm², for the two new faces together.", "Another cut of this face gives 1.84 J/m², as the mean of its two sides.", "Another cut of this face gives 1.75 J/m², as the mean of its two sides.", "Another cut of this face gives 1.75 J/m².", "The remaining notes are on the crystal's structure and ground state.", "The ground state's moments on uranium are the spins alone, without the orbital moments that spin–orbit coupling brings. The real moments on uranium, and their order, may be quite different, and in many such metals they vanish."]}, "run_times": {"this_property": ["The learned potential PET-OMat, first guess at the structure, which DFT may not use (12 atoms): 9 s on 4 vCPUs (Intel Xeon).", "The learned potential PET-OMat, screening and relaxations of candidate slabs, 3 runs (at most 96 atoms): from 3.9 min (1 face) to 12 min (12 faces) on 16 vCPUs (AMD EPYC), summing to 21 min.", "r²SCAN relaxation in a fixed cell, 5 runs (spin-polarised, cell with vacuum): from 91 s (24 atoms, 49 k-points, 7 steps) to 69 min (72 atoms, 16 k-points, 15 steps) on 16 vCPUs (Intel Xeon), summing to 1.7 h.", "r²SCAN relaxation in a fixed cell (72 atoms, 16 k-points, spin-polarised, cell with vacuum, 17 steps): 80 s on one H100 GPU.", "r²SCAN relaxation in a fixed cell (72 atoms, 16 k-points, spin-polarised, cell with vacuum, 21 steps): 59 min on 32 vCPUs (Intel Xeon).", "r²SCAN single point, 2 runs (spin-polarised): 1.7 min (12 atoms, 1,089 k-points) and 11 min (24 atoms, 121 k-points, cell with vacuum) on 4 vCPUs (Intel Xeon).", "r²SCAN single point, 6 runs (spin-polarised): from 83 s (12 atoms, 1,155 k-points) to 30 min (72 atoms, 36 k-points, cell with vacuum) on 16 vCPUs, summing to 57 min.", "r²SCAN single point, 2 runs (spin-polarised): 13 s (24 atoms, 612 k-points) and 31 s (72 atoms, 36 k-points, cell with vacuum) on one H100 GPU.", "r²SCAN single point (72 atoms, 36 k-points, spin-polarised, cell with vacuum): 17 min on 32 vCPUs (Intel Xeon).", "Together these used 90 vCPU-hours and 2.1 min of an H100.", "These runs were for 7 cuts of its faces together."]}}